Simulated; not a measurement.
{"film": "amorphous SiO₂", "gas": "H₂", "method": "Plane-wave PAW DFT in VASP 6.6.1, at Γ, in fixed periodic cells with one neutral molecule or atom of the gas. The learned potential PET-MAD-S 1.6, with D3, proposed the sites and paths, and chose the optimiser's steps. Any structure here was then relaxed on r²SCAN+rVV10's own forces, with a cutoff of 400 eV and VASP's standard PAW datasets for most non-metals. Those settings also gave the vibrations, and leave multiple bonds such as N₂'s about 1% too long. Energies are single points at those structures, with more accurate datasets and a cutoff of 600 eV, in r²SCAN+rVV10, rev-vdW-DF2, PBE0-D3(BJ) and r²SCAN. The last lacks long-range dispersion, and any of them may prefer another site or path than the first's. Spin is assumed to be absent. Energies have no zero-point or thermal term, unless they say so.", "cells": "The film is modelled by 6 periodic cells, with no surface, which were chosen from 12 for a low energy, a wide gap and few dangling bonds. First the learned potential PET-MAD-S 1.6 quenched them from the melt at a median of about 80 K/ps, with springs to keep hot anions from pairing. r²SCAN, in an earlier build of our DFT code, then aged each by keeping whichever of over 100 local disturbances lowered it, and r²SCAN+rVV10 relaxed it to zero stress. This case tried 5 of them, with their atoms relaxed again in VASP.", "check_against_measurements": "This case is in a set that passed. r²SCAN+rVV10's medians, with zero-point energy, were compared with measurements by marks that were set beforehand. For He, Ne, H₂, O₂, Ar and N₂ in plain, melt-quenched amorphous SiO₂ they're 0.07 eV from silica glass's heats of solution on average, and five bind too strongly. That passes the mark of 0.1 eV, but is 64% of their mean size, so it shows little more than that they're small. SiO₂ of ordinary density that was built by bond switching does the same.", "known_errors": "These are in r²SCAN+rVV10, with percentages of the values' mean size. A case's cells scatter by 0.12 eV (33%) on average, as a standard deviation, so a median of five is itself rough. In cells of 22 films, nearly all of light elements, eight k-points, relaxing at the final settings, or single points in a second code (our DFT code) each moved the value by at most 0.006 eV (under 2%) on average, as did eight copies of the cell with one molecule, in the learned potential. A harder search from another seed found a site more than 0.05 eV lower in 1 of 30 cells, by 0.38 eV (57% of that one).", "film_alone": {"atoms_in_a_cell": {"O": 72, "Si": 36}, "density_g_per_cm3": 2.27, "median_gap_at_Γ_eV": {"r²SCAN+rVV10": 6.23, "rev-vdW-DF2": 5.43, "PBE0-D3(BJ)": 8.24, "r²SCAN": 6.36}}, "definitions": "A cell's energy of solution is that of moving one molecule or atom from the vacuum to the lowest site found in that cell, and is negative where it binds. The gas has to stay whole, with no new covalent bond, though it may bind to a metal's ion, and H₂O, NH₃, HF and H₂ to any cation. The potential relaxed it from dozens of starts in each cell, and r²SCAN+rVV10 from the lowest few of those. A real film also has rare sites that cells so small lack, which could hold the first of a gas more tightly. The gas's vibrations are harmonic, with the film held. One whose force constant is negative or under 0.05 eV/Å² is listed as soft, and is raised to that wherever it's used. The film's strain energy is that of its atoms as they stand, with the gas taken away, minus the relaxed film's. Two of the film's atoms count as bonded up to 0.33 Å beyond their covalent radii's sum, but not a metal to a metal, Si or Ge, nor two cations that only share an edge. A bond is listed as broken or made only if their distance also changes by more than 0.5 Å.", "cells_with_a_value": 5, "free_gas_in_r²SCAN+rVV10": {"bonds_Å": [0.742], "wavenumbers_per_cm": [4400]}, "median_energy_of_solution_eV": {"r²SCAN+rVV10": -0.12, "rev-vdW-DF2": -0.14, "PBE0-D3(BJ)": -0.15, "r²SCAN": -0.04}, "methods_with_dispersion_agree": {"on_the_sign": true, "spread_eV": 0.03, "as_a_percent_of_r²SCAN+rVV10's": 25}, "r²SCAN+rVV10's_median_with_the_gas's_zero-point_energy_eV": -0.08, "by_cell": {"cell 1": {"energy_above_the_free_gas_eV": {"r²SCAN+rVV10": -0.12, "rev-vdW-DF2": -0.13, "PBE0-D3(BJ)": -0.15, "r²SCAN": -0.04}, "r²SCAN+rVV10": {"zero-point_energy_above_the_free_gas's_eV": 0.05, "gas's_wavenumbers_per_cm": ["soft", "soft", 130, 210, 250, 4360], "gas's_bonds_Å": [0.746], "nearest_contacts_Å": "H···O 2.74, H···O 2.80, H···O 3.01, H···O 3.09, H···O 3.10, H···O 3.15", "gas's_Bader_charge": 0.0, "from_its_centre_to_the_untouched_film's_nearest_atom_Å": 3.03, "film's_largest_move_Å": "O 0.02", "film's_strain_energy_eV": 0.0, "film's_bonds_changed": "none", "gas's_atoms_from_its_centre_Å": "H -0.32 -0.18 -0.04; H 0.32 0.18 0.04", "film's_atoms_within_4_Å_of_that_centre": "O -2.18 -1.15 -1.81; O 2.94 -0.05 1.00; O -0.50 2.71 1.62; O -2.14 0.72 2.29; O 2.82 0.81 -1.52; O -2.31 1.48 -1.98; Si -0.95 1.68 2.82; O 2.39 -2.47 0.25; O -2.48 -2.41 0.52; O 1.07 2.67 -1.99; O 0.38 0.94 3.36; Si -2.28 0.10 -2.83; Si 3.64 0.87 -0.12; Si 3.28 -1.61 1.28; Si 2.20 1.75 -2.67; Si -3.07 -2.21 -0.97; O -0.98 0.08 -3.78"}}, "cell 2": {"energy_above_the_free_gas_eV": {"r²SCAN+rVV10": -0.11, "rev-vdW-DF2": -0.14, "PBE0-D3(BJ)": -0.13, "r²SCAN": -0.04}, "r²SCAN+rVV10": {"zero-point_energy_above_the_free_gas's_eV": 0.04, "gas's_wavenumbers_per_cm": ["soft", "soft", "soft", 140, 200, 4360], "gas's_bonds_Å": [0.746], "nearest_contacts_Å": "H···O 2.97, H···O 3.02, H···O 3.21, H···O 3.25, H···O 3.35, H···Si 3.37", "gas's_Bader_charge": 0.0, "from_its_centre_to_the_untouched_film's_nearest_atom_Å": 3.22, "film's_largest_move_Å": "O 0.03", "film's_strain_energy_eV": 0.0, "film's_bonds_changed": "none", "gas's_atoms_from_its_centre_Å": "H -0.34 0.04 0.15; H 0.34 -0.04 -0.15", "film's_atoms_within_4_Å_of_that_centre": "O 0.38 -2.20 2.33; O -2.14 -2.05 1.36; O -2.39 0.26 2.29; Si -0.83 -2.98 1.59; O -1.99 2.62 1.25; O 2.61 -2.24 0.93; O -0.24 -3.57 0.19; O -0.92 3.37 -0.96; O -3.03 1.88 -1.11; Si 1.99 -2.06 2.41; Si -2.31 3.07 -0.27; Si -2.36 1.81 2.60; O 2.36 -0.65 3.11"}}, "cell 3": {"energy_above_the_free_gas_eV": {"r²SCAN+rVV10": -0.14, "rev-vdW-DF2": -0.14, "PBE0-D3(BJ)": -0.16, "r²SCAN": -0.05}, "r²SCAN+rVV10": {"zero-point_energy_above_the_free_gas's_eV": 0.05, "gas's_wavenumbers_per_cm": ["soft", "soft", 140, 210, 270, 4360], "gas's_bonds_Å": [0.746], "nearest_contacts_Å": "H···O 2.78, H···O 2.79, H···O 2.91, H···O 3.19, H···O 3.23, H···O 3.28", "gas's_Bader_charge": 0.0, "from_its_centre_to_the_untouched_film's_nearest_atom_Å": 3.06, "film's_largest_move_Å": "O 0.02", "film's_strain_energy_eV": 0.0, "film's_bonds_changed": "none", "gas's_atoms_from_its_centre_Å": "H 0.02 0.37 -0.02; H -0.02 -0.37 0.02", "film's_atoms_within_4_Å_of_that_centre": "O 1.77 -2.47 0.45; O -1.55 2.64 0.31; O -0.15 -2.54 -1.91; O -1.81 0.50 -2.68; O 3.26 -0.16 0.29; O -2.46 0.84 2.22; O 2.68 1.24 -1.74; O -2.47 -2.32 -0.61; O -1.63 -1.61 2.67; O 0.66 1.15 -3.34; O 1.95 -1.12 -2.84; Si -2.20 2.38 1.80; Si 3.26 -1.76 0.50; Si 2.11 0.50 -3.04; Si 0.68 -2.06 -3.23; Si -1.69 -3.01 -1.83; O -0.51 -3.59 1.47; Si -0.69 0.40 -3.84; Si 1.10 -3.41 1.61; O -3.80 0.66 -0.97; Si -2.14 -0.26 3.37"}}, "cell 4": {"energy_above_the_free_gas_eV": {"r²SCAN+rVV10": -0.12, "rev-vdW-DF2": -0.12, "PBE0-D3(BJ)": -0.14, "r²SCAN": -0.04}, "r²SCAN+rVV10": {"zero-point_energy_above_the_free_gas's_eV": 0.05, "gas's_wavenumbers_per_cm": ["soft", "soft", 150, 220, 260, 4350], "gas's_bonds_Å": [0.746], "nearest_contacts_Å": "H···O 2.80, H···O 2.91, H···O 3.05, H···O 3.12, H···O 3.14, H···O 3.34", "gas's_Bader_charge": 0.0, "from_its_centre_to_the_untouched_film's_nearest_atom_Å": 3.12, "film's_largest_move_Å": "O 0.01", "film's_strain_energy_eV": 0.0, "film's_bonds_changed": "none", "gas's_atoms_from_its_centre_Å": "H -0.08 0.21 -0.30; H 0.08 -0.21 0.30", "film's_atoms_within_4_Å_of_that_centre": "O 2.28 -2.10 0.38; O -1.22 2.27 -1.81; O 0.37 -2.86 -1.32; O -0.91 1.32 2.75; O -1.07 3.00 0.74; O -3.05 0.53 1.44; O -1.73 -1.78 -2.41; O -1.95 -2.89 -0.08; Si -0.40 2.74 2.16; Si 1.95 -2.72 -1.11; Si -1.22 -3.02 -1.53; O 1.20 2.84 1.94; Si -2.26 0.42 2.85; Si -1.92 3.07 -0.61; O 2.60 -1.76 -2.27; O -1.81 -1.07 3.26; Si 3.56 -1.36 1.05"}}, "cell 5": {"energy_above_the_free_gas_eV": {"r²SCAN+rVV10": -0.14, "rev-vdW-DF2": -0.15, "PBE0-D3(BJ)": -0.16, "r²SCAN": -0.05}, "r²SCAN+rVV10": {"zero-point_energy_above_the_free_gas's_eV": 0.06, "gas's_wavenumbers_per_cm": ["soft", 120, 220, 240, 310, 4340], "gas's_bonds_Å": [0.747], "nearest_contacts_Å": "H···O 2.75, H···O 2.80, H···O 2.92, H···O 3.09, H···O 3.25, H···O 3.28", "gas's_Bader_charge": 0.0, "from_its_centre_to_the_untouched_film's_nearest_atom_Å": 3.04, "film's_largest_move_Å": "O 0.03", "film's_strain_energy_eV": 0.0, "film's_bonds_changed": "none", "gas's_atoms_from_its_centre_Å": "H -0.16 0.04 0.33; H 0.16 -0.04 -0.33", "film's_atoms_within_4_Å_of_that_centre": "O -0.08 0.77 -2.95; O 0.64 -0.60 2.94; O -1.77 -1.14 2.46; O -2.55 0.78 -1.94; O 3.22 -0.23 -0.73; O -1.25 2.90 -1.10; O 1.91 1.81 2.17; Si 2.00 0.29 2.82; O 0.83 -3.03 -1.49; Si -2.65 2.10 -1.02; O 2.96 -0.59 1.88; O -3.07 1.81 0.51; O 2.23 1.68 -2.32; Si -1.66 0.71 -3.29; Si 3.56 -1.19 0.51; Si -0.54 -1.59 3.42; Si 3.38 1.28 -1.28; Si 1.00 1.93 -3.29; O 2.97 -2.63 0.11; O 3.25 2.30 -0.06"}}}, "run_times": ["r²SCAN+rVV10 relaxation and vibrations of the free gas, in VASP (2 atoms): 198 s on 16 vCPUs (AMD EPYC).", "single points in r²SCAN+rVV10, then rev-vdW-DF2, then r²SCAN, then PBE0-D3(BJ), in VASP, 16 runs (2 to 110 atoms): 162 to 1,632 s each on 16 vCPUs (AMD EPYC, Intel Xeon).", "r²SCAN+rVV10 relaxation of the film alone, in VASP, 6 runs (108 atoms): 171 to 311 s each on 16 vCPUs (AMD EPYC, Intel Xeon).", "the search for sites and paths with the learned potential PET-MAD-S 1.6, 5 runs (110 atoms): 1,654 to 3,998 s each on 16 vCPUs (AMD EPYC).", "r²SCAN+rVV10 relaxation of the gas at a site, in VASP, 20 runs (110 atoms): 127 to 535 s each on 16 vCPUs (AMD EPYC, Intel Xeon).", "r²SCAN+rVV10 search for the saddle at a top, in VASP, 19 runs (110 atoms): 266 to 1,487 s each on 16 vCPUs (AMD EPYC, Intel Xeon).", "r²SCAN+rVV10 relaxations from both sides of the highest top, in VASP, 5 runs (110 atoms): 741 to 1,457 s each on 16 vCPUs (AMD EPYC).", "single points in r²SCAN+rVV10, in VASP, 10 runs (108 atoms): 217 to 325 s each on 16 vCPUs (AMD EPYC, Intel Xeon).", "r²SCAN+rVV10 vibrations of the gas in the held film, in VASP, 10 runs (110 atoms): 493 to 1,008 s each on 16 vCPUs (AMD EPYC, Intel Xeon)."]}